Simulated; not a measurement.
{"property": "capture of carriers at a defect's level", "host": "monoclinic HfO₂", "formula": "HfO2", "space_group": "P2_1/c", "defect": "Si on a site of Hf next to an interstitial F", "symbol": "Si_Hf–F_i", "level": "(-2/-3)", "series": ["Capture at the levels of Si_Hf–F_i in monoclinic HfO₂", "Capture at the (-2/-3) level of Si_Hf in monoclinic HfO₂, alone and with a neighbouring defect", "Capture at the (-2/-3) level of F_i in monoclinic HfO₂, alone and with a neighbouring defect"], "method": "Every value is calculated by DFT, and not measured, in our plane-wave PAW DFT code. Each is under its method's name: the screened hybrid HSE06; DD-r²SCAN, which is r²SCAN with a share of 1/ε∞ = 0.22 of unscreened exact exchange; the middle-range hybrid HISS; or plain r²SCAN, whose gap is too narrow. The cell has 144 sites, on r²SCAN's lattice, with one mean-value k-point and smooth cutoffs centred on 510 eV (HSE06 and HISS) and 570 eV (DD-r²SCAN and r²SCAN). Each charge's start came from a search of many sites, shapes and spins in r²SCAN and HSE06, on an earlier build. HSE06 relaxed those starts. To find two states that a downhill path joins, one charge's structure is then given the other charge and relaxed. Each method relaxed both states at those spins, and followed each along the line through the minima, with closed shells kept unpolarised. Lower electronic states were searched for at both minima's structures, and not at the other points. The points take a looser SCF tolerance than the default, which moved a test's energy by under 0.2 meV. Where the carrier leaves its orbital on the defect, the difference of the two curves is extended as a straight line. Levels have Kumagai and Oba's correction (Phys. Rev. B 89, 195205), and count from that method's own band edges. The ions beyond the cell are added, as a second vibration that a point charge displaces, to the relaxation energies, Huang–Rhys factors, light, barriers and cross-sections. Cross-sections follow Alkauskas, Yan and Van de Walle (Phys. Rev. B 90, 075202), on each method's anharmonic curves. All take HSE06's electron–phonon coupling with the bands within 26 meV of the edge, uncorrected for the cell's charge, and a point charge's Sommerfeld factor at HSE06's harmonic mean mass. That analysis is by our own code. There is no spin–orbit coupling, dispersion term, vibrational entropy or narrowing of the gap by vibrations.", "lab_check": {"result": "This kind missed most of the marks that were set before it was compared with measurements. Only its levels passed. The figures are HSE06's, mostly for Si, Ge and GaN, and no gate oxide or silicon nitride was checked.", "levels": "Passed in HSE06 and DD-r²SCAN, and missed in the other two. 55 of 57 were found, and missed by 0.13 eV on average (10% of the gap), and by up to 0.67. DD-r²SCAN's missed by 0.13, HISS's by 0.18 and r²SCAN's by 0.28. Differences within a host missed by 0.14 eV, which is 90% of their mean size, though those over 0.2 eV had the right sign in 93% of pairs. The only three in oxides (Ga₂O₃ and ZnO) were all about 0.4 eV too shallow (34 to 71% of their depth). HSE06's gaps of GaN and AlN are 8% too narrow, and the other hybrids' 5 to 16% too wide. Oxides' gaps may be further off.", "relaxation_energies": "Missed. 20 were too large by 0.17 eV on average (53% of the measured mean), as an offset and not a factor, and the other hybrids' were larger still. In GaN about 0.07 eV of that comes from how the measured ones are defined. Changes within a host were good to 28%, and those over 0.1 eV had the right sign in 96% of pairs. Ten phonon energies were 37% too low, largely as they leave out the ions beyond the cell.", "light": "Missed. All 16 energies were too low, by 0.45 eV on average (17%; DD-r²SCAN's missed by 12% and HISS's by 11%) and by up to 1.3 in ZnO, though changes over 0.2 eV within a host all had the right sign. Ten widths in GaN were within 11% on average, but their order was unreliable.", "cross_sections": "Missed badly. 30 of 44 got a value. The 16 that release under three times their relaxation energy were off by a median factor of 10, and by up to 10⁵. The other 14 were off by a median factor of about 6,000, and by up to 10¹⁰ or more, nearly all too low, as were all 7 at attractive centres.", "barriers": "Missed. The cross-sections' own had a value for only 11, which missed by 0.02 eV on average, or as much as their size. Of the 16 classical barriers on the curves, 8 were under 0.1 eV, and the rest were 0.12 to 2.3 eV. So a high barrier or a small cross-section here doesn't show that the real capture is slow."}, "known_error": "A random sample, of 69 levels of 25 defects, was repeated in HSE06 in a cell about twice as large, at one k-point. In gaps over 2 eV the levels moved by 0.3% of the gap on average, the relaxation energies by 1.5% of their mean and the barriers by 5% of theirs. In narrower gaps those were 1.3%, 7% and 27%, the last mostly in a few cases. Cross-sections typically moved under twofold, but at worst by over 10⁵ (in Ge). By the later, fuller set of those repeats, about one in nine distances between the minima, and one in seven Huang–Rhys factors, moved by 10% or more. Searching 26 crossings in all coordinates changed their barriers by about 20% of their mean, and lowered 5 by over 0.1 eV. In a small cell, VASP's HSE06 repeated 172 sums of the two relaxation energies to 0.3% of their mean in the wider gaps, and to 0.5% in the narrower. In one more it ended in another electronic state, and was 55% higher. A barrier that rests on an extended curve is rough. Searching 61 defects again, with three times the random moves, found a lower state at 7 of their 183 stable charges (4%).", "definitions": "Q is the mass-weighted distance along the straight line from the higher charge's minimum (x = 0) to the lower's (x = 1). A charge's relaxation energy is its energy at the other's structure above its own minimum. Its phonon energy is from the cell's curvature along Q about that minimum, and its Huang–Rhys factor counts the phonons in its relaxation. A barrier on the curves is the least classical energy at which the two states meet, with the carrier at its band's edge. Tunnelling or a crossing off the line can make a real activation energy far lower, and a repulsive centre's field adds to it. Marcus's is (released − λ)²/4λ, for the mean relaxation energy λ, where the two are within twofold. A capture is inverted if it releases more than the final charge's relaxation energy. Light's energies are vertical ones, between the level and that band's edge. They're given where they lie in the gap and both charges keep the carrier on the defect, and don't show that it glows. A width is at half height, for a Gaussian. It takes one vibration along the line for all those in the cell, and so is narrower than they would give wherever soft and stiff ones both take part. A cross-section is for direct capture by many phonons alone, into one final structure, and is the coefficient over √(3kT/m), with the density-of-states mass. It leaves out capture through excited or hydrogen-like states, other vibrations, Auger capture and light, so a real one can be far larger. The carrier is taken to be in its band, though many oxides trap holes by themselves. A host's atom between the sites, with an empty site beside it, has sometimes just swung aside by about 1 Å, with its bonds whole. A small v is a vacancy.", "notes_with_values_in_HSE06_unless_they_name_another_method": ["In this host HSE06 traps a hole with no defect, about 0.11 eV from its band's edge. So a defect binds one only by as much as its level is deeper than that.", "Some of these results are doubtful; see the notes after them."], "band_gap_eV": {"HSE06": 5.72, "DD-r²SCAN": 6.58, "HISS": 6.58, "r²SCAN": 4.59}, "level_above_valence_band_eV": {"HSE06": 5.08, "DD-r²SCAN": 5.74, "HISS": 5.88, "r²SCAN": 4.4}, "distance_between_the_minima_u½Å": {"HSE06": 2.29, "DD-r²SCAN": 2.4, "HISS": 2.41, "r²SCAN": 2.17}, "longest_move_of_an_atom_Å": {"HSE06": 0.23, "DD-r²SCAN": 0.24, "HISS": 0.24, "r²SCAN": 0.21}, "part_of_each_relaxation_energy_from_ions_beyond_the_cell_eV": 0.28, "states": [{"charge": -2, "net_spin_μB": 1, "structure_in_HSE06": "One Si lies 0.68 Å from a 7-fold site of Hf, with 3 O at 1.65 to 1.69 Å. Those two atoms are 3.33 Å apart.", "relaxation_energy_eV": {"HSE06": 1.29, "DD-r²SCAN": 1.34, "HISS": 1.41, "r²SCAN": 1.17}, "phonon_energy_meV": {"HSE06": 41, "DD-r²SCAN": 40, "HISS": 41, "r²SCAN": 40}, "Huang_Rhys_factor": {"HSE06": 28.0, "DD-r²SCAN": 30.0, "HISS": 31.0, "r²SCAN": 25.0}}, {"charge": -3, "net_spin_μB": 0, "structure_in_HSE06": "One F lies between the sites, with 3 Hf at 2.09 to 2.47 Å and 6 O at 2.24 to 2.59 Å. One Si lies 0.61 Å from a 7-fold site of Hf, with 3 O at 1.73 to 1.83 Å. Those two atoms are 3.18 Å apart.", "relaxation_energy_eV": {"HSE06": 1.07, "DD-r²SCAN": 1.13, "HISS": 1.21, "r²SCAN": 0.88}, "phonon_energy_meV": {"HSE06": 37, "DD-r²SCAN": 37, "HISS": 38, "r²SCAN": 35}, "Huang_Rhys_factor": {"HSE06": 25.0, "DD-r²SCAN": 26.0, "HISS": 28.0, "r²SCAN": 20.0}}], "electron_capture": {"reaction": "Si_Hf–F_i(-2) + e⁻ → Si_Hf–F_i(-3)", "centre": "repulsive", "energy_released_eV": {"HSE06": 0.64, "DD-r²SCAN": 0.84, "HISS": 0.7, "r²SCAN": 0.18}, "barrier_on_the_curves_eV": {"HSE06": 0.05, "DD-r²SCAN": 0.02, "HISS": 0.07}, "Marcus's_barrier_eV": {"HSE06": 0.06, "DD-r²SCAN": 0.03, "HISS": 0.07, "r²SCAN": 0.17}, "absorbed_light_that_frees_the_carrier_eV": {"HSE06": 1.93, "DD-r²SCAN": 2.18, "HISS": 2.11, "r²SCAN": 1.35}, "direct_multiphonon_cross_section_at_300_K_cm²": {"HSE06": 1.1e-18, "DD-r²SCAN": 3.4e-18, "HISS": 6.8e-19, "r²SCAN": 1.1e-20}, "its_range_among_the_hybrids_in_decades": 0.7, "in_HSE06": {"coupling_eV_per_u½Å": 0.055, "coupling_taken_at": "Si_Hf–F_i(-3)", "Sommerfeld_factor_at_300_K": 0.00016, "coefficient_at_300_K_cm³_per_s": 1e-11, "cross_section_cm²": {"150 K": 5.6e-20, "450 K": 4.5e-18}, "its_activation_energy_near_300_K_eV": 0.1}}, "hole_capture": {"reaction": "Si_Hf–F_i(-3) + h⁺ → Si_Hf–F_i(-2)", "centre": "attractive", "energy_released_eV": {"HSE06": 5.08, "DD-r²SCAN": 5.74, "HISS": 5.88, "r²SCAN": 4.4}, "barrier_rests_on_an_extended_curve_in": "r²SCAN", "barrier_on_the_curves_eV": {"HSE06": "over 2.5", "DD-r²SCAN": "over 2.5", "HISS": "over 2.5"}, "Marcus's_barrier_eV": {"HSE06": "over 2.5", "DD-r²SCAN": "over 2.5", "HISS": "over 2.5", "r²SCAN": "over 2.5"}, "emitted_light_eV": {"HSE06": 3.79, "DD-r²SCAN": 4.4, "HISS": 4.47, "r²SCAN": 3.23}, "its_width_at_0_K_eV": {"HSE06": 0.6, "DD-r²SCAN": 0.6, "HISS": 0.62, "r²SCAN": 0.58}, "doubts_on_the_cross_section": "In HSE06 the capture releases over three times its relaxation energy, where one vibration gives far too little, and other routes usually take over. An attractive centre often captures much faster through its hydrogen-like states.", "direct_multiphonon_cross_section_at_300_K_cm²": {"HSE06": "under 1e-24", "DD-r²SCAN": "under 1e-24", "HISS": "under 1e-24", "r²SCAN": "under 1e-24"}, "in_HSE06": {"coupling_eV_per_u½Å": 0.0051, "coupling_taken_at": "Si_Hf–F_i(-2)", "Sommerfeld_factor_at_300_K": 45.0}}, "agreement_between_methods": {"the_level_lies": {"in the gap's upper half": "HSE06, DD-r²SCAN, HISS and r²SCAN"}, "the_lower_barrier_on_the_curves_is": {"the electron's": "HSE06, DD-r²SCAN, HISS and r²SCAN"}, "the_electron's_capture_is": {"not inverted": "HSE06, DD-r²SCAN, HISS and r²SCAN"}, "the_hole's_capture_is": {"inverted": "HSE06, DD-r²SCAN, HISS and r²SCAN"}, "range_of_λ_among_the_hybrids_as_percent_of_its_mean": 11}, "atoms_in_HSE06": {"orbital_that_takes_the_carrier": "By Löwdin's projections at x = 0.5 and one k-point, which can make like atoms differ, it has 64% on Si1 (mostly s), and 2% on the half of the atoms that is furthest from the defect.", "bonds_and_near_distances_that_change_most_Å_from_-2_to_-3": ["O1–Hf5 3.209 → 2.967", "O3–Si1 1.688 → 1.831", "O1–Si1 1.646 → 1.749", "O2–Si1 1.649 → 1.735", "Hf2–O1 2.240 → 2.178", "Hf4–O2 2.101 → 2.045"], "columns": "atom | place at x = 0, in Å from the defect's middle | move to x = 1, in Å | moments at x = 0 and 1, in μB | Bader charges likewise", "nearest_atoms": ["F1 | -0.59 1.41 -0.66 | 0.10 -0.07 0.08 | 0.00 0.00 | -0.81 -0.81", "Si1 | 0.59 -1.41 0.66 | 0.03 0.10 0.09 | 0.57 0.00 | 2.51 1.82", "O1 | -0.74 -0.45 0.73 | -0.21 -0.09 0.01 | 0.06 0.00 | -1.54 -1.52", "O2 | 0.09 -2.77 1.45 | -0.04 -0.03 0.01 | 0.05 0.00 | -1.55 -1.52", "O3 | 0.41 -1.86 -0.95 | -0.05 -0.03 -0.01 | 0.05 0.00 | -1.53 -1.49", "Hf1 | -1.62 1.46 1.17 | 0.01 -0.03 0.00 | 0.01 0.00 | 2.80 2.79", "O4 | 0.17 0.38 -2.51 | -0.01 0.01 0.00 | 0.00 0.00 | -1.34 -1.34", "Hf2 | -1.24 -0.63 -1.44 | 0.01 -0.04 0.03 | 0.01 0.00 | 2.77 2.76", "O5 | -2.41 2.96 -0.20 | 0.02 -0.02 -0.01 | 0.00 0.00 | -1.40 -1.40", "O6 | 0.57 3.50 -1.19 | -0.01 -0.02 0.01 | 0.00 0.00 | -1.35 -1.36", "Hf3 | 1.57 1.83 -1.86 | -0.01 0.00 0.00 | 0.01 0.00 | 2.78 2.77", "O7 | -2.86 0.38 -0.46 | -0.03 0.01 -0.03 | 0.00 0.00 | -1.40 -1.40", "O8 | 0.06 2.56 1.51 | -0.01 0.01 0.02 | 0.00 0.00 | -1.36 -1.36", "O9 | 2.91 -2.38 -0.35 | 0.06 -0.02 -0.04 | 0.03 0.00 | -1.38 -1.38", "O10 | 1.93 0.43 2.30 | 0.08 0.08 0.08 | 0.04 0.00 | -1.36 -1.36", "Hf4 | -1.72 -3.79 1.19 | 0.01 0.01 0.00 | 0.01 0.00 | 2.76 2.75", "Hf5 | -3.88 -1.14 0.75 | 0.02 0.00 -0.01 | 0.00 0.00 | 2.77 2.77"]}, "curves_in_HSE06": {"columns": "x | Q in u½Å | the cell's energy in eV above its own minimum, of Si_Hf–F_i(-2) | of Si_Hf–F_i(-3). Brackets mark a point that the curve leaves out, as one charge's electrons are changing their state there or before it, and a dash one that wasn't obtained.", "points": ["-1.57 | -3.59 | 2.575 | –", "-1.15 | -2.62 | 1.396 | (2.870)", "-0.75 | -1.72 | 0.602 | (2.066)", "-0.37 | -0.84 | 0.143 | 1.366", "0.00 | 0.00 | 0.000 | 0.783", "0.25 | 0.57 | 0.065 | 0.457", "0.50 | 1.14 | 0.257 | 0.209", "0.75 | 1.72 | 0.571 | 0.053", "1.00 | 2.29 | 1.001 | 0.000", "1.41 | 3.22 | 1.926 | 0.144", "1.83 | 4.19 | 3.159 | 0.597", "2.28 | 5.21 | 4.697 | 1.390", "2.76 | 6.32 | 6.565 | 2.585"]}, "host_crystal": {"primitive_cell_Å": ["5.1136 0.0000 -0.0068", "0.0000 5.1816 0.0000", "-0.8647 0.0000 5.2237"], "supercell_matrix": [[-1, 2, -1], [1, 2, 1], [2, -1, -1]], "nearest_image_Å": 12.4, "means_over_directions_in_r²SCAN": {"optical_permittivity": 4.55, "static_permittivity": 17.6, "mean_longitudinal_optical_phonon_meV": 83}, "masses_of_one_band_and_valley_in_HSE06": {"electron": {"density_of_states": 1.6, "harmonic_mean": 1.3}, "hole": {"density_of_states": 3.1, "harmonic_mean": 2.7}}}, "notes_on_the_results": {"notes_with_values_in_HSE06_unless_they_name_another_method": ["Si_Hf–F_i(-2) is never the lowest charge (a negative U), by at least 0.18 eV: -1 and -3 are equal at 5.26 eV from the valence band's edge."]}, "run_times": ["HSE06 relaxation and search for lower electronic states in our DFT code, 3 runs (145 atoms): 32 to 34 s each on one H100.", "HSE06 in our DFT code: both charges' relaxations, the points of both curves, and the searches for lower electronic states (145 atoms): 217 s on one H100.", "HSE06 relaxation of the perfect supercell, and band edges in the primitive cell, in our DFT code (144 atoms): 19 s on one H200.", "HSE06 electron–phonon couplings with the band edges in our DFT code (145 atoms): 157 s on one H100.", "DD-r²SCAN in our DFT code: both charges' relaxations, the points of both curves, and the searches for lower electronic states (145 atoms): 321 s on one H100.", "DD-r²SCAN relaxation of the perfect supercell, and band edges in the primitive cell, in our DFT code (144 atoms): 26 s on one H200.", "HISS in our DFT code: both charges' relaxations, the points of both curves, and the searches for lower electronic states (145 atoms): 286 s on one H100.", "HISS relaxation of the perfect supercell, and band edges in the primitive cell, in our DFT code (144 atoms): 49 s on one H200.", "r²SCAN in our DFT code: both charges' relaxations, the points of both curves, and the searches for lower electronic states (145 atoms): 1,651 s on 32 vCPUs (Intel Xeon 6975P-C).", "r²SCAN relaxation of the perfect supercell, and band edges in the primitive cell, in our DFT code (144 atoms): 21 s on 32 vCPUs (AMD EPYC)."]}